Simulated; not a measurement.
{"formula": "CoPt5Bi", "space_group": "P4/mmm", "property": "electric field gradients and quadrupole couplings", "method": {"name": "r²SCAN", "program": "dft", "known_error": "These runs use the DFT code's usual PAW data, as the ground state did."}, "notes": ["Spin–orbit coupling is left out, which can move the gradients at and beside Pt and Bi. In our tests it moved some heavy elements' by next to nothing, and Bi's in Bi₂Se₃ by over half.", "The gradients are those of the magnetic state, whose order, uneven filling of the orbitals or slight distortion can give a site a gradient or an asymmetry that the structure's symmetry forbids. Where it makes a site's atoms differ, the largest is given. An NQR line leaves out the hyperfine field of that order, which would split it.", "The remaining notes are on the crystal's structure and ground state.", "r²SCAN puts the magnetic metals Cr, Fe and Co too low in energy beside many of their compounds, so one that has been made can seem unstable, most of all where that element is among its competing phases.", "r²SCAN can give a metal moments that are too large, or that the real one lacks, and can choose the wrong order."], "caution": "Some of these results are doubtful; see the notes after them.", "values": {"sites": {"Co": {"Vzz_1e21_V_per_m2": -3.09, "asymmetry": 0.0, "isotope": "59Co", "quadrupole_coupling_size_MHz": 31.3, "highest_NQR_line_MHz": 6.72}, "Pt1": {"Vzz_1e21_V_per_m2": -10.7, "asymmetry": 0.0}, "Pt2": {"Vzz_1e21_V_per_m2": 8.4, "asymmetry": 0.33}, "Bi": {"Vzz_1e21_V_per_m2": -14.3, "asymmetry": 0.0, "Vzz_axis": "along c", "isotope": "209Bi", "quadrupole_coupling_size_MHz": 146, "highest_NQR_line_MHz": 24.3}}}, "structure": {"cell": {"a": 3.896, "c": 7.97}, "sites": [["Co", "1a", 0, 0, 0], ["Pt", "1c", 0.5, 0.5, 0], ["Pt", "4i", 0, 0.5, 0.2398], ["Bi", "1d", 0.5, 0.5, 0.5]], "relaxed_in": "r²SCAN", "starting_structure": "a calculated one from the Alexandria database"}, "ground_state": {"method": "r²SCAN", "program": "dft", "energy_above_hull_meV_per_atom": 67, "magnetic_order": "antiferromagnetic"}, "notes_on_the_results": {"notes": ["The gradients are for atoms at rest. Vzz is the tensor's principal value of largest size. A coupling is the size of eQVzz/h, for the isotope's tabulated quadrupole moment Q (Stone, IAEA, INDC(NDS)-0833, 2021, and for Bi arXiv:2503.19488). A site's number counts its element's sites in the structure's order.", "By Löwdin's projections in the DFT code, Bi's p orbital along the axis of Vzz holds 1.11 electrons, and the two across it 1.05 each on average. These counts move charge from anions to cations, so they compare only between sites with like neighbours, and to about 0.03 electron. In our tests an imbalance of under 0.2 electron followed the gradient poorly.", "The gradient at Pt1 and Pt2 is what is left of large parts that cancel.", "At Co, Pt1 and Pt2, a coarser mesh of k-points may change the gradient by up to a quarter, or by 0.04 × 10²¹ V/m² where it is small.", "We haven't compared a gradient at Pt1 and Pt2 with measurement, so the known error doesn't cover it."]}, "run_times": {"this_property": ["r²SCAN single point with electric field gradients (14 atoms, 768 k-points, spin-polarised): 88 s on 16 vCPUs (Intel Xeon).", "r²SCAN single point with electric field gradients on a coarser k-mesh as a check (14 atoms, 392 k-points, spin-polarised): 2.7 min on 4 vCPUs (Intel Xeon).", "r²SCAN single point (14 atoms, 400 k-points, spin-polarised): 71 s on 16 vCPUs (Intel Xeon).", "Together these used 53 vCPU-minutes."]}}